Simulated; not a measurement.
{"formula": "PbHgMnCl6", "space_group": "P-31c", "property": "electric field gradients and quadrupole couplings", "method": {"name": "r²SCAN+U+rVV10 (U = 1.7 eV on Mn)", "program": "dft", "known_error": "These runs use the DFT code's usual PAW data, as the ground state did."}, "notes": ["The gradients are for atoms at rest. Vzz is the tensor's principal value of largest size. A coupling is the size of eQVzz/h, for the isotope's tabulated quadrupole moment Q (Stone, IAEA, INDC(NDS)-0833, 2021).", "Spin–orbit coupling is left out, which can move the gradients at and beside Pb and Hg. In our tests it moved some heavy elements' by next to nothing, and Bi's in Bi₂Se₃ by over half.", "We haven't compared a gradient at Pb and Hg with measurement, so the known error doesn't cover it.", "The gradients are those of the magnetic state, whose order, uneven filling of the orbitals or slight distortion can give a site a gradient or an asymmetry that the structure's symmetry forbids. Where it makes a site's atoms differ, the largest is given. An NQR line leaves out the hyperfine field of that order, which would split it.", "The remaining notes are on the crystal's structure and ground state.", "In our tests on five chlorides and bromides, the gap in r²SCAN with a U was up to 1.5 eV too narrow.", "With spin–orbit coupling a gap in r²SCAN+U+rVV10 is usually too narrow, so it needn't be nearer the real one than the gap without.", "r²SCAN+U+rVV10 can choose the wrong magnetic order, or give one to a crystal that really has none."], "caution": "The crystal's structure or ground state is in some doubt; see the notes after the results.", "values": {"sites": {"Pb": {"Vzz_1e21_V_per_m2": 0.61, "asymmetry": 0.06}, "Hg": {"Vzz_1e21_V_per_m2": 2.48, "asymmetry": 0.0, "Vzz_axis": "along c", "isotope": "201Hg", "quadrupole_coupling_size_MHz": 23.2, "highest_NQR_line_MHz": 11.6}, "Mn": {"Vzz_1e21_V_per_m2": -0.025, "asymmetry": 0.01, "isotope": "55Mn", "quadrupole_coupling_size_MHz": 0.197, "highest_NQR_line_MHz": 0.059}, "Cl": {"Vzz_1e21_V_per_m2": -9.69, "asymmetry": 0.47, "isotope": "35Cl", "quadrupole_coupling_size_MHz": 19.1, "highest_NQR_line_MHz": 9.93}}}, "structure": {"cell": {"a": 6.685, "c": 12.315}, "sites": [["Pb", "2b", 0, 0, 0], ["Hg", "2c", "1/3", "2/3", 0.25], ["Mn", "2d", "2/3", "1/3", 0.25], ["Cl", "12i", 0.015, 0.3664, 0.6309]], "relaxed_in": "r²SCAN+U+rVV10 (U = 1.7 eV on Mn)", "starting_structure": "a calculated one from the Alexandria database"}, "ground_state": {"method": "r²SCAN+U+rVV10", "program": "dft", "energy_above_hull_meV_per_atom": 38, "magnetic_order": "antiferromagnetic"}, "notes_on_the_results": {"notes": ["The remaining notes are on the crystal's structure and ground state.", "The ground state's band edges weren't searched for again with spin–orbit coupling, so its gap with that may be too wide."]}, "run_times": {"this_property": ["r²SCAN+U+rVV10 single point with electric field gradients (36 atoms, 54 k-points, spin-polarised): 36 s on 16 vCPUs (Intel Xeon)."]}}